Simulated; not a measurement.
{"formula": "Cd2Sn2SbP3", "space_group": "C2", "property": "orbital make-up of the electronic states", "method": {"name": "r²SCAN+rVV10, with Löwdin's projections of the states", "program": "our DFT code", "known_error": "In our tests on 61 crystals, our DFT code and VASP agreed within 0.05 eV on a centre and 1 point on a share nine times in ten, but another choice of orbitals often changes a share by 10 to 60% of itself, and typically moves a centre by 0.1 eV, or by 0.3 for an early metal's d and 0.7 for a metal's p."}, "notes": ["Our DFT code projects the states on free atoms' orbitals, made orthogonal by Löwdin's method, and our own script averages over energy, so counts and shares are approximate.", "A shell's centre is the mean energy of the middle 80% of its filled states, over all its element's atoms, and its marks are the means around their 10% and 90% points. Its count includes its share of the bonds, so a formally empty shell has one too.", "In our tests against measurement (in arXiv:1505.05245 and arXiv:2007.11150), r²SCAN put the d states of Zn and Cd 1.6 to 3.2 eV too high.", "Energies are from the valence-band top, and states are counted down to −17 eV. A shell may have gaps between its marks, so its centre is a mean and needn't be a level. Weight in a distant band can pull a mark far out, and the centre too.", "The shares of the highest filled and the lowest empty state are means over any states that are degenerate with them. Those within 0.3 eV can differ, since a flatter band nearby can outweigh that state.", "These states are calculated without spin–orbit coupling, which would split Sb 5p and Sn 5p, and could mix or swap the make-up of the band edges.", "The remaining notes are on the crystal's structure and ground state.", "The ground state's two gaps alone don't show whether spin–orbit coupling has inverted the bands."], "caution": "Some of these results are doubtful; see the notes after them.", "values": {"filled_shells": {"Cd 4d": {"electrons_per_atom": 10.0, "centre_eV": -8.54, "lower_mark_eV": -9.0, "upper_mark_eV": -8.1}, "Sn 5s": {"electrons_per_atom": 1.3, "centre_eV": -8.29, "lower_mark_eV": -11.9, "upper_mark_eV": -5.0}, "Sn 5p": {"electrons_per_atom": 2.3, "centre_eV": null, "lower_mark_eV": null, "upper_mark_eV": -1.7}, "Sb 5s": {"electrons_per_atom": 1.7, "centre_eV": -9.03, "lower_mark_eV": -10.4, "upper_mark_eV": -4.1}, "Sb 5p": {"electrons_per_atom": 3.9, "centre_eV": -2.17, "lower_mark_eV": -5.8, "upper_mark_eV": -0.6}, "P 3p": {"electrons_per_atom": 4.1, "centre_eV": -2.79, "lower_mark_eV": -6.4, "upper_mark_eV": -0.9}}, "shares_within_0.3_eV_of_the_valence_band_top_percent": {"P 3p": 58, "Sb 5p": 30, "Sn 5p": 4, "Cd 4d": 3, "the rest": 5}, "shares_within_0.3_eV_of_the_conduction_band_bottom_percent": {"Sn 5s": 19, "P 3p": 16, "Sn 5p": 7, "Sb 5p": 5, "Sb 5s": 3, "the rest": 49}, "shares_of_the_highest_filled_state_percent": {"P 3p": 65, "Sb 5p": 26, "Cd 4d": 3, "Sn 5p": 3, "the rest": 4}, "shares_of_the_lowest_empty_state_percent": {"Sn 5s": 22, "P 3p": 7, "Sn 5p": 6, "Sb 5s": 4, "Sb 5p": 4, "the rest": 57}}, "structure": {"cell": {"a": 13.273, "b": 6.029, "c": 6.097, "beta": 116.65}, "sites": [["Cd", "4c", 0.1358, 0, 0.8632], ["Sn", "4c", 0.1286, 0.5332, 0.3909], ["Sb", "2a", 0, 0.2603, 0], ["P", "2b", 0, 0.7672, 0.5], ["P", "4c", 0.2505, 0.2739, 0.7393]], "relaxed_in": "r²SCAN+rVV10", "starting_structure": "a calculated one from the Open Quantum Materials Database"}, "ground_state": {"method": "r²SCAN+rVV10", "program": "our DFT code", "energy_above_hull_meV_per_atom": 25, "magnetic_order": "none"}, "notes_on_the_results": {"notes": ["Part of Sn 5p lies far down, among the s bands, which pull its lower mark down to −10.7 eV, and can pull its centre too, which comes out at −4.57 eV, so neither is given as a value.", "At the conduction-band bottom the band is so light that few k-points lie near it, so the shares within 0.3 eV of it may be off by 10 points.", "The rest of the states lies in shells that aren't named, such as most elements' outer s, or in no orbital, as between the atoms. At the conduction-band bottom it is so large that the named shells are a poor description. Most metals' empty p shells aren't projected on, so their neighbours' counts and shares take in part of that weight.", "The remaining notes are on the crystal's structure and ground state.", "In r²SCAN+rVV10, a gap as narrow as this crystal's is often half the real one, or less."]}, "run_times": {"this_property": ["Our DFT code, r²SCAN+rVV10 single point with density of states (8 atoms, 6×6×6 k-mesh, 1,210-point k-mesh for the density of states): 46 s on 16 vCPUs (AMD EPYC)."]}}